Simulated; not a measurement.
{"formula": "Li2ZrF6", "space_group": "P-31m", "property": "dielectric response", "method": {"name": "r²SCAN perturbation theory, at 0 K", "program": "dft", "known_error": "In our tests against measurements, in r²SCAN, electronic permittivities under 5, in transition metals' compounds, were typically 10% off (4 crystals), and static ones under 20 were 4% off (85, mostly measured at room temperature)."}, "notes": ["The indices and the reflectance, at normal incidence, hold well below the gap and above the vibrations, and the polarisability is by Clausius and Mossotti's relation. A single permittivity is a mean over directions, and the single index and the reflectance follow from the mean electronic permittivity. The principal indices are listed lowest first, and the birefringence is their spread.", "Tensors have x along a and y in the plane of a and b, and a Born tensor is that of the atom at its site's listed position, with a row for each direction of the field.", "The listed frequencies are harmonic, at Γ and transverse, with each degenerate set given once. Stability away from Γ wasn't calculated.", "The remaining notes are on the crystal's structure and ground state.", "The gap of a halide in r²SCAN is typically 25 to 35% too narrow, by our tests."], "values": {"static_permittivity": 9.06, "electronic_permittivity": 2.27, "ionic_permittivity": 6.79, "refractive_index": 1.51, "principal_refractive_indices": [1.503, 1.503, 1.511], "birefringence": 0.009, "reflectance_below_the_gap": 0.041, "electronic_polarisability_Å3_per_formula_unit": 6.98, "static_permittivity_tensor": [[8.33, 0, 0], [0, 8.33, 0], [0, 0, 10.5]], "electronic_permittivity_tensor": [[2.26, 0, 0], [0, 2.26, 0], [0, 0, 2.28]], "born_charges_e": [{"site": "Li", "mean": 1.19, "tensor": [[1.16, 0, 0], [0, 1.16, 0], [0, 0, 1.25]]}, {"site": "Zr", "mean": 4.57, "tensor": [[4.56, 0, 0], [0, 4.56, 0], [0, 0, 4.6]]}, {"site": "F", "mean": -1.16, "tensor": [[-1.5, 0, 0.58], [0, -0.79, 0], [0.56, 0, -1.18]]}], "infrared_active_frequencies_cm-1": [165, 175, 240, 320, 342, 450, 494], "permittivity_that_each_adds": [1.47, 1.42, 0.13, 1.83, 1.16, 0.67, 0.12], "other_optical_frequencies_cm-1": [169, 209, 249, 270, 285, 298, 390, 482, 579], "highest_polar_longitudinal_frequency_cm-1": 634}, "structure": {"cell": {"a": 4.951, "c": 4.642}, "sites": [["Li", "2c", "1/3", "2/3", 0], ["Zr", "1b", 0, 0, 0.5], ["F", "6k", 0.3304, 0, 0.2431]], "relaxed_in": "r²SCAN", "starting_structure": "a measured one from the Crystallography Open Database"}, "ground_state": {"method": "r²SCAN", "program": "dft", "energy_above_hull_meV_per_atom": 0, "magnetic_order": "none"}, "notes_on_the_results": {"notes": ["Of the 6.79 that the ions add to the mean permittivity, 1.83 comes from the vibration at 320 cm⁻¹ (kinetic energy 91% Li), 1.47 from that at 165 cm⁻¹ (69% F and 29% Zr) and 1.42 from that at 175 cm⁻¹ (76% F and 24% Zr). The polar vibrations' mean frequency, weighted by what each adds and taken over inverse squares, is 225 cm⁻¹.", "The lowest optical vibration's kinetic energy is 69% F and 29% Zr, and the highest one's 100% F.", "The structure's symmetry forbids piezoelectricity."]}, "run_times": {"this_property": ["r²SCAN DFPT Γ-point phonons, permittivity and Born charges with their ground state (9 atoms, 5×5×5 k-mesh, further k-points of its own for the field's response): 10 s on 16 vCPUs (AMD EPYC)."]}}